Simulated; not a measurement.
{"formula": "SrCa5S6", "space_group": "C2/m", "property": "point defect", "of": {"defect": "interstitial H"}, "method": {"name": "DD-RSH-CAM supercell at one k-point, with the atoms held where r²SCAN left them after a search in PBEsol, and corrected for its size", "program": "VASP 6.6.1, with our DFT code for the band gap and the permittivities, and pydefect 0.10.1 for the correction", "known_error": "Hydrogen's levels were 0.13 eV from measured ones on average in eight semiconductors, though in wide gaps it came out deep where a shallow state is also seen."}, "notes": ["Charges from +1 to −1 were calculated, in a supercell of 48 atoms whose images lie 10.8 Å apart. There, at one mean-value k-point, away from Γ, VASP relaxed twelve defect structures with PBEsol, and then, with r²SCAN, the best at each charge that the defect held. A relaxation stops, often at its first step in the second functional, once it is predicted to gain under 4 meV more in the first or 8 meV in the second, and that gain is counted. One that runs out of steps may have up to 50 meV left. The size correction (after Kumagai and Oba) uses a static permittivity of 11.0.", "VASP then ran DD-RSH-CAM on four of the defect's structures and on the perfect cell, with the atoms held. Those are the states that were stable in r²SCAN or might become so, and the hybrid hasn't tested any other charge. The valence-band top is the perfect cell's highest level, moved by r²SCAN's step from its k-point to the true top, and the gap of 4.2 eV is DD-RSH-CAM's by our DFT code. DD-RSH-CAM's share of exact exchange falls from 100% at short range to 22% at long range, which is the inverse of the crystal's electronic permittivity, and is half way between at 0.4 Å.", "Only its likeliest places were calculated, so a lower one may have been missed. Only the nearest neighbours are listed, so longer bonds may be left out.", "The remaining notes are on the crystal's structure and ground state.", "The gap in r²SCAN is typically 20 to 30% too narrow, by our tests."], "values": {"host_band_gap_eV": 4.23, "stable_charges": [1, -1], "transition_levels": [{"charges": "+1/-1", "above_valence_band_eV": 2.73, "below_conduction_band_eV": 1.5}]}, "structure": {"cell": {"a": 7.053, "b": 12.215, "c": 7.05, "beta": 109.49}, "sites": [["Sr", "2a", 0, 0, 0], ["Ca", "2d", 0, 0.5, 0.5], ["Ca", "4g", 0, 0.3331, 0], ["Ca", "4h", 0, 0.1664, 0.5], ["S", "4i", 0.2561, 0, 0.7447], ["S", "8j", 0.2446, 0.3294, 0.746]], "relaxed_in": "r²SCAN", "starting_structure": "a calculated one from the Alexandria database"}, "ground_state": {"method": "r²SCAN", "program": "our DFT code", "energy_above_hull_meV_per_atom": 10, "magnetic_order": "none"}, "notes_on_the_results": {"notes": ["As the Fermi level rises through the gap, the defect's charge goes from +1 to −1. (+1/−1) lies 2.73 eV above the valence-band top and 1.50 eV below the conduction-band bottom. It takes more than one electron at once (negative U), and there the charge 0 lies 0.61 eV higher.", "Counting from the valence-band top, the study from r²SCAN's energies, in HSE06's gap of 3.4 eV, has (+1/−1) at 2.16 eV. That puts (+1/−1) 1.26 eV below HSE06's conduction-band bottom.", "At a charge of +1, it has 1 S at 1.37 Å. At a charge of −1, it has 3 Ca at 2.28 Å, 1 Sr at 2.38 Å and 4 S at 2.66 to 2.75 Å."]}, "run_times": {"this_property": ["Our DFT code, r²SCAN DFPT permittivity and Born charges with their ground state (12 atoms, 36 k-points, further k-points of its own for the field's response): 18 s on 16 vCPUs (AMD EPYC).", "Our DFT code, RPA@r²SCAN dielectric matrix at one q-point with its ground state (12 atoms, 3 k-points, 1,194 empty bands, 150 eV screening cutoff): 31 s on 16 vCPUs (Intel Xeon).", "Our DFT code, DD-RSH-CAM single point (12 atoms, 36 k-points): 68 s on 16 vCPUs (Intel Xeon).", "Our DFT code, DD-RSH-CAM's screened stand-in single point with band energies (12 atoms, 36 k-points, bands at 1 k-point): 73 s on 16 vCPUs (Intel Xeon).", "Our DFT code, r²SCAN single point (12 atoms, 36 k-points): 7 s on 4 vCPUs (AMD EPYC).", "Our DFT code, HSE06 single point with band energies (12 atoms, 36 k-points, bands at 1 k-point): 30 s on 16 vCPUs (AMD EPYC).", "Our DFT code, r²SCAN single point with band energies (12 atoms, 4×4×4 k-mesh, bands at 4 k-points): 8 s on 4 vCPUs (AMD EPYC).", "Our DFT code, r²SCAN DFPT Γ-point phonons, permittivity and Born charges with their ground state (12 atoms, 36 k-points, further k-points of its own for the field's response): 26 s on 16 vCPUs (AMD EPYC).", "pydefect, finite-size charge corrections, 19 runs: 2 to 3 s each on 4 vCPUs, summing to 53 s.", "Its runs, timed or not, include those on the perfect crystal, and the semilocal search for the defect's structures."]}}